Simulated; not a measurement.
{"material": "amorphous C₆₅Si₂₈O₇ at 2.133 g/cm³", "family": "covalent amorphous films", "design": {"base": "C", "second": "Si", "second_percent": 28, "third": "O", "third_percent": 7, "fourth": null, "fourth_percent": 0, "packing": 76}, "nominal_atomic_percent": {"C": 65.0, "O": 7.0, "Si": 28.0}, "method": "One cell of this glass, which learned potentials quenched from the melt and DFT then relaxed. One cell's values scatter about the glass's. Springs hindered gas molecules from forming while it was hot, and O from bonding to C or H. The density is an input. So fast a quench leaves far more dangling bonds than a real film has, and the composition may really crystallise or unmix. VASP then calculated the cells in r²SCAN+rVV10 at one k-point, without spin. A cell counts as relaxed if no force is over 0.15 eV/Å. A learned potential proposes how the ions follow a strain or a field, and directions in which it slides are pinned. That can leave one cell's modulus a fifth too high. The moduli are Voigt's averages, an upper bound. Neighbours are counted within 0.4 Å of the sum of their covalent radii but not across four-membered rings, and their means are over the atoms other than hydrogen. The mean bond length averages each kind of bond's median, and leaves out bonds to hydrogen. The formation energy is from the elements' crystals and molecules, whose runs had their own cutoff and k-meshes, with no correction. The electrons' responses are plain r²SCAN's. The spectrum is of independent electrons on a finer mesh, with the empty bands raised by HSE06's shift. The index is at 633 nm, from ε∞ in a finite field, with that spectrum's dispersion. A defect's absorption can pull a cell's index below √ε∞.", "check_against_measurements": {"summary": "Against measurements on deposited films, at their measured densities, this method's mean error, and its root-mean-square error in a change, were: Young's modulus 15% high and 31% (9 cases, and 4 with no value); index 31% high and 76% (10 cases, and 7 with no value); dielectric constant κ 4% low and 23% (13 cases, and 1 with no value). Over amorphous materials of all sorts, they were 1% high and 2% for 50 bond lengths, and 1% high and 13% for 53 coordination numbers. The index did no better than predicting no change. No formation energy or thermal conductivity was compared.", "properties": {"Young's modulus": {"bar": "missed, with an error in a change of 31%, against a bar of 22% and 143% for predicting no change", "least_change_taken_as_resolved": "37%"}, "dielectric constant κ": {"bar": "missed, with an error in a change of 23%, against a bar of 15% and 40% for predicting no change", "least_change_taken_as_resolved": "27%"}, "mean bond length": {"bar": "missed, with an error in a change of 2.7% among films, against a bar of 2% and 22% for predicting no change", "least_change_taken_as_resolved": "4%"}, "mean coordination number": {"bar": "missed, with an error in a change of 13% (15% among films), against a bar of 10% and 69% for predicting no change", "least_change_taken_as_resolved": "17%"}}, "failed": {"refractive index": "an error in a change of 76%, against a bar of 3.5% and 18% for predicting no change"}}, "atoms_in_the_cell": {"C": 65, "O": 7, "Si": 28}, "density_g_per_cm3": 2.133, "youngs_modulus_gpa": 135.043, "mean_coordination": 3.2, "mean_bond_length_angstrom": 1.735, "formation_energy_ev_per_atom": 0.216, "pressure_gpa": -0.793, "bulk_modulus_gpa": 93.688, "shear_modulus_gpa": 53.599, "failures": [], "structure_from_the_learned_potential": {"cubic_cell_side_angstrom": 10.934, "positions_angstrom": {"C": [[2.212, 5.15, 9.187], [1.691, 10.392, 9.415], [8.475, 4.859, 8.6], [1.368, 0.131, 5.989], [1.422, 8.589, 5.705], [7.496, 3.891, 8.287], [7.867, 3.723, 10.553], [9.67, 1.018, 10.517], [10.029, 6.926, 10.231], [3.406, 10.042, 7.288], [9.99, 1.695, 9.382], [1.878, 6.122, 3.264], [1.075, 3.774, 4.1], [7.216, 3.063, 9.439], [10.391, 2.258, 8.341], [1.689, 4.083, 0.451], [9.409, 5.687, 10.763], [6.349, 5.051, 4.256], [9.331, 9.038, 3.083], [1.03, 3.778, 5.464], [6.423, 1.893, 9.249], [0.679, 1.289, 5.449], [0.671, 2.851, 2.1], [1.324, 4.093, 1.839], [0.212, 1.352, 4.084], [4.908, 6.074, 6.747], [1.615, 6.973, 2.15], [6.477, 0.704, 10.177], [3.591, 8.76, 6.752], [9.919, 0.451, 1.999], [8.369, 4.627, 1.826], [9.481, 7.523, 9.056], [0.658, 2.569, 6.129], [10.25, 9.55, 5.367], [7.776, 6.522, 6.319], [0.542, 2.597, 3.459], [10.345, 1.172, 0.849], [1.394, 9.243, 9.816], [0.406, 6.822, 1.425], [1.461, 4.775, 3.099], [3.534, 1.345, 6.746], [1.296, 8.232, 10.696], [9.339, 5.505, 1.25], [1.806, 0.752, 9.511], [10.202, 6.265, 2.046], [4.506, 1.002, 7.774], [2.719, 8.15, 5.822], [7.591, 3.8, 1.005], [2.682, 0.23, 6.588], [0.745, 9.811, 5.816], [10.002, 9.944, 3.919], [0.228, 7.374, 0.094], [10.406, 6.118, 6.438], [2.12, 5.25, 7.861], [0.429, 2.144, 0.941], [5.566, 1.913, 8.101], [4.361, 10.624, 8.209], [10.423, 0.319, 3.33], [1.261, 2.752, 10.889], [1.746, 1.923, 9.928], [6.691, 3.831, 7.141], [5.662, 2.913, 7.115], [8.688, 4.78, 9.984], [2.143, 4.938, 10.422], [0.084, 2.956, 7.378]], "O": [[6.247, 7.023, 2.063], [4.027, 7.332, 0.568], [4.35, 7.037, 3.792], [5.141, 4.96, 0.788], [3.139, 9.464, 1.68], [4.124, 0.905, 0.965], [6.327, 6.996, 10.345]], "Si": [[0.608, 4.774, 6.947], [9.662, 7.264, 3.466], [7.305, 2.065, 3.971], [10.868, 7.611, 5.367], [7.012, 8.059, 5.56], [5.961, 6.808, 3.676], [8.027, 4.341, 3.665], [5.296, 10.134, 9.749], [8.995, 6.343, 7.708], [5.778, 3.599, 1.476], [8.547, 9.086, 8.68], [2.653, 8.015, 1.089], [5.17, 7.807, 7.112], [3.405, 5.138, 6.535], [8.245, 10.734, 10.377], [8.531, 9.783, 6.22], [8.574, 10.116, 1.746], [6.421, 5.326, 6.13], [6.782, 0.292, 5.252], [4.152, 2.931, 5.99], [3.048, 6.632, 4.714], [4.456, 10.23, 1.115], [5.443, 6.56, 0.704], [6.532, 10.889, 2.654], [6.342, 8.164, 9.148], [9.026, 5.8, 5.169], [5.39, 3.446, 3.846], [5.713, 1.422, 0.875]]}}, "structure_relaxed_by_dft": {"cubic_cell_side_angstrom": 10.934, "positions_angstrom": {"C": [[2.27, 5.118, 9.202], [1.656, 10.395, 9.479], [8.494, 4.827, 8.616], [1.367, 0.125, 5.97], [1.426, 8.574, 5.706], [7.49, 3.878, 8.306], [7.881, 3.704, 10.581], [9.594, 1.042, 10.501], [10.019, 6.93, 10.247], [3.375, 10.04, 7.329], [9.938, 1.722, 9.356], [1.892, 6.11, 3.283], [1.114, 3.762, 4.095], [7.194, 3.061, 9.462], [10.363, 2.254, 8.316], [1.702, 4.077, 0.449], [9.443, 5.663, 10.772], [6.377, 5.063, 4.264], [9.342, 9.027, 3.049], [1.034, 3.785, 5.453], [6.403, 1.893, 9.255], [0.685, 1.282, 5.426], [0.647, 2.87, 2.09], [1.365, 4.081, 1.834], [0.201, 1.349, 4.07], [4.916, 6.088, 6.732], [1.631, 6.976, 2.166], [6.444, 0.704, 10.198], [3.571, 8.746, 6.803], [9.888, 0.47, 1.981], [8.402, 4.621, 1.849], [9.478, 7.518, 9.063], [0.655, 2.566, 6.113], [10.257, 9.531, 5.323], [7.782, 6.524, 6.348], [0.542, 2.595, 3.439], [10.261, 1.228, 0.824], [1.369, 9.221, 9.797], [0.409, 6.84, 1.459], [1.504, 4.762, 3.097], [3.539, 1.346, 6.72], [1.324, 8.179, 10.673], [9.367, 5.496, 1.263], [1.733, 0.776, 9.482], [10.203, 6.286, 2.068], [4.497, 1.003, 7.774], [2.735, 8.146, 5.843], [7.616, 3.783, 1.036], [2.672, 0.234, 6.585], [0.761, 9.799, 5.779], [9.997, 9.944, 3.89], [0.237, 7.367, 0.101], [10.422, 6.126, 6.472], [2.161, 5.224, 7.867], [0.362, 2.192, 0.907], [5.552, 1.914, 8.103], [4.322, 10.635, 8.246], [10.404, 0.327, 3.306], [1.199, 2.795, 10.865], [1.699, 1.945, 9.901], [6.693, 3.819, 7.147], [5.653, 2.92, 7.111], [8.716, 4.741, 10.004], [2.219, 4.975, 10.453], [0.097, 2.957, 7.351]], "O": [[6.277, 7.038, 2.067], [4.072, 7.335, 0.554], [4.363, 7.032, 3.787], [5.189, 4.977, 0.754], [3.108, 9.452, 1.662], [4.081, 0.93, 1.022], [6.379, 7.014, 10.338]], "Si": [[0.642, 4.772, 6.96], [9.63, 7.266, 3.488], [7.189, 2.088, 3.993], [10.867, 7.602, 5.387], [7.026, 8.044, 5.556], [5.983, 6.804, 3.681], [8.067, 4.345, 3.688], [5.276, 10.139, 9.77], [9.005, 6.326, 7.727], [5.787, 3.614, 1.472], [8.54, 9.097, 8.674], [2.674, 7.982, 1.06], [5.176, 7.823, 7.132], [3.42, 5.133, 6.55], [8.208, 10.732, 10.368], [8.545, 9.774, 6.192], [8.57, 10.092, 1.708], [6.446, 5.317, 6.142], [6.802, 0.198, 5.163], [4.153, 2.947, 5.964], [3.081, 6.633, 4.741], [4.41, 10.249, 1.119], [5.492, 6.573, 0.696], [6.556, 10.881, 2.636], [6.372, 8.187, 9.153], [9.053, 5.81, 5.198], [5.335, 3.509, 3.821], [5.689, 1.425, 0.897]]}}, "run_times": ["melt and quenches on learned NEPs in LAMMPS, and an anneal on PET-MAD-S 1.6, 6 runs (100 atoms): 5,025 to 5,323 s each on 4 vCPUs (AMD EPYC).", "r²SCAN+rVV10 relaxation in VASP, 4 runs (100 atoms): 313 to 939 s each on 16 vCPUs (AMD EPYC, Intel Xeon).", "a step, with no result, 2 runs: 90 to 109 s each on 16 vCPUs (AMD EPYC).", "r²SCAN+rVV10 elastic constants in VASP, 4 runs (100 atoms): 698 to 1,892 s each on 16 vCPUs (AMD EPYC, Intel Xeon).", "HSE06 levels in VASP, 2 runs (100 atoms): 99 to 104 s each on 16 vCPUs (AMD EPYC).", "r²SCAN optical spectrum in VASP, 2 runs (100 atoms): 304 to 494 s each on 16 vCPUs (AMD EPYC)."]}